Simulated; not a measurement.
{"formula": "MgGaAlS4", "space_group": "Imma", "property": "relaxed structure and formation energy", "method": {"name": "r²SCAN", "program": "dft", "known_error": "On compounds other than oxides and halides in our tests, it missed measured formation enthalpies by 0.06 eV per atom and volumes by 1.6% on average. Its competing phases and elements may have used any of our builds. Put on one zero, their energies agreed within 0.13 meV per atom in nine of ten, but about one magnetic run in fifty ended in another state."}, "notes": ["A learned potential took the relaxation's first steps, and DFT finished it. No distortion of lower symmetry was looked for, except any that an order of spins or orbitals brings, so the crystal may be unstable against one.", "The hull is built from a list of measured and predicted phases of these elements, in the same method. Most of those were relaxed by a learned potential and then loosely by DFT, which in a few left the potential's cell as it was.", "A label such as S1 counts that element's sites, in the structure's order.", "Our list of phases has no other structure of this formula, so none was compared.", "The gap in r²SCAN is typically 20 to 30% too narrow, by our tests."], "values": {"formation_energy_eV_per_atom": -1.2, "energy_above_hull_meV_per_atom": 42, "cohesive_energy_eV_per_atom": 4.05, "band_gap_eV": 1.33, "gap_is_direct": true, "least_direct_gap_eV": 1.33, "density_g_per_cm3": 3.15, "volume_Å3_per_atom": 18.74, "magnetic_order": "none", "dimensions_of_bonding": 3, "is_polar": false, "nearest_neighbours_Å": {"Ga–S": 2.27, "Al–S": 2.4, "Mg–S": 2.5}, "neighbours": {"Mg": "6 S (4 at 2.50 and 2 at 2.54 Å) [MgS₆ octahedron, angles 85 to 95°]", "Ga": "4 S (2 at 2.27 and 2 at 2.35 Å) [GaS₄ tetrahedron]", "Al": "6 S (2 at 2.40 and 4 at 2.46 Å) [AlS₆ octahedron, angles 85 to 95°]", "S1": "1 Ga at 2.27 Å, 1 Al at 2.40 Å and 2 Mg at 2.50 Å", "S2": "1 Ga at 2.35 Å, 2 Al at 2.46 Å and 1 Mg at 2.54 Å"}, "shortest_distances_of_other_pairs_Å": {"Mg–Mg": 3.57, "Mg–Al": 3.59, "Al–Al": 3.62}, "lowest_mixture_of_other_formulas": [{"formula": "MgAl2S4", "space_group": "Pnma", "share_of_atoms": 0.5, "formation_energy_eV_per_atom": -1.401, "structure_is_from": "the Materials Project"}, {"formula": "MgGa2S4", "space_group": "C2/c", "share_of_atoms": 0.5, "formation_energy_eV_per_atom": -1.083, "structure_is_from": "the Materials Project"}], "energy_above_that_mixture_meV_per_atom": 42}, "structure": {"cell": {"a": 7.135, "b": 7.245, "c": 10.152}, "sites": [["Mg", "4c", 0.25, 0.25, 0.25], ["Ga", "4e", 0, 0.25, 0.6367], ["Al", "4a", 0, 0, 0], ["S", "8h", 0, 0.0083, 0.2361], ["S", "8i", 0.2338, 0.25, 0.0003]], "relaxed_in": "r²SCAN", "before_relaxation": {"source": "a calculated one from the Alexandria database", "space_group": "Imma", "cell": {"a": 7.187, "b": 7.297, "c": 10.23}, "sites": [["Mg", "4c", 0.25, 0.25, 0.25], ["Ga", "4e", 0, 0.25, 0.6371], ["Al", "4a", 0, 0, 0], ["S", "8h", 0, 0.0092, 0.2355], ["S", "8i", 0.2328, 0.25, 0.0009]]}}, "notes_on_the_results": {"notes": ["Through its 6 S, Mg shares edges with 2 Mg and 4 Al, and corners with 6 Ga. Through its 4 S, Ga shares corners with 6 Mg and 6 Al. Through its 6 S, Al shares edges with 4 Mg and 2 Al, and corners with 6 Ga.", "The formation energy is relative to hcp Mg, α-Ga, fcc Al and orthorhombic S₈.", "No moments survive from a start with parallel spins.", "The band gap is direct, at Γ. The valence bands are as high at a point near k = (0, 0.17, 0), to within 0.01 eV. Here k is in the reciprocal axes of the conventional cell."]}, "run_times": {"relaxation_and_ground_state": ["The learned potential PET-MAD, first guess at the structure, which DFT may not use (14 atoms): 20 s on 4 vCPUs (Intel Xeon).", "r²SCAN single point, 2 runs (14 atoms): 11 s (48 k-points, spin-polarised) and 11 s (144 k-points) on 4 vCPUs (AMD EPYC).", "r²SCAN relaxation (14 atoms, 48 k-points, 4 steps): 11 s on 4 vCPUs (AMD EPYC).", "r²SCAN single point with band energies, 2 runs (14 atoms, 48 k-points): 9 s (bands at 18 k-points) and 14 s (bands at 54 k-points) on 4 vCPUs (AMD EPYC).", "Together these used 5.1 vCPU-minutes."]}}